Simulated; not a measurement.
{"material": "amorphous Ge₁₈Se₄₈Te₃₄", "nominal_atomic_percent": {"Ge": 18.0, "Se": 48.0, "Te": 34.0}, "how_its_cells_were_made": "A learned potential (a NEP) cooled 6 melts of about 100 atoms (starting temperature 1200 K) at 0.7 K/ps, under 0.3 GPa, and another, PET-MAD, annealed them. VASP, in r²SCAN+rVV10 without spin, then relaxed each glass's atoms and volume at 0 K. The melts were cooled under a load, which was chosen to bring six trial glasses near their measured densities. So fast a quench leaves more disorder than a real glass has, and the composition may really crystallise or unmix.", "cell": "Number 1 of 6. One cell's values scatter about the glass's.", "atoms_in_the_cell": {"Ge": 18, "Se": 48, "Te": 34}, "structure": {"method": "A learned potential's quench, last relaxed in r²SCAN+rVV10 by our DFT code.", "cubic_cell_side_angstrom": 14.919, "positions_angstrom": {"Ge": [[13.95, 12.31, 3.72], [5.17, 13.46, 8.74], [5.06, 5.69, 11.04], [2.28, 7.64, 1.55], [0.53, 7.09, 4.94], [10.55, 8.06, 11.41], [12.94, 10.86, 0.3], [5.63, 11.75, 5.37], [14.29, 12.28, 7.5], [8.11, 5.91, 12.57], [7.85, 11.58, 2.4], [14.37, 4.32, 6.62], [5.05, 0.78, 11.6], [10.77, 11.18, 12.99], [8.82, 0.43, 2.15], [1.51, 12.8, 9.74], [0.76, 8.76, 13.39], [7.08, 1.18, 14.24]], "Se": [[2.57, 7.22, 6.19], [12.38, 10.94, 2.6], [7.31, 12.45, 9.1], [0.87, 5.12, 8.37], [10.08, 4.65, 13.04], [10.6, 6.8, 9.41], [4.71, 0.81, 9.25], [8.47, 8.25, 12.54], [12.52, 12.65, 13.69], [7.22, 10.66, 0.25], [4.88, 13.75, 6.39], [12.96, 14.32, 4.52], [0.39, 10.41, 0.14], [0.46, 8.35, 2.94], [9.4, 0.93, 14.82], [6.53, 5.44, 14.28], [12.06, 12.98, 7.96], [5.8, 12.55, 3.13], [11.17, 10.26, 10.81], [14.66, 10.95, 5.56], [3.54, 2.28, 12.69], [3.74, 11.82, 9.68], [6.25, 2.61, 1.08], [0.49, 4.75, 4.51], [8.72, 12.35, 12.86], [7.15, 1.83, 12.0], [12.73, 0.74, 1.11], [5.64, 14.22, 14.66], [4.92, 6.8, 13.13], [1.03, 14.0, 7.75], [14.9, 11.0, 9.4], [2.78, 1.76, 1.81], [11.09, 9.49, 14.66], [0.87, 12.82, 2.31], [4.45, 7.31, 9.41], [14.04, 2.0, 6.89], [1.28, 6.72, 14.47], [9.68, 13.16, 2.49], [3.54, 5.64, 1.94], [6.41, 0.62, 2.37], [14.05, 8.46, 11.74], [3.8, 10.34, 4.91], [8.47, 5.35, 5.59], [2.51, 9.6, 11.99], [3.51, 9.66, 1.29], [7.32, 5.24, 10.46], [5.14, 13.5, 12.44], [12.27, 5.41, 6.54]], "Te": [[9.28, 4.23, 0.57], [8.93, 14.49, 9.06], [5.44, 5.77, 3.64], [9.12, 6.64, 1.77], [11.02, 13.09, 5.62], [14.22, 1.78, 14.02], [14.14, 4.55, 10.24], [11.14, 2.01, 9.97], [2.07, 7.77, 10.19], [3.36, 3.75, 10.63], [1.03, 3.23, 0.74], [13.37, 0.12, 10.85], [12.42, 6.65, 12.65], [11.5, 2.2, 7.21], [12.58, 2.68, 2.71], [4.73, 1.93, 5.4], [2.31, 13.58, 4.25], [7.56, 1.38, 5.87], [4.43, 4.57, 5.9], [12.8, 4.94, 0.91], [2.83, 9.54, 7.17], [11.87, 6.81, 2.57], [10.01, 14.22, 11.62], [8.04, 11.15, 6.23], [5.91, 8.69, 1.1], [9.84, 2.25, 3.79], [1.02, 13.94, 11.96], [13.29, 7.8, 6.23], [8.58, 9.65, 3.95], [9.35, 8.53, 7.97], [1.68, 1.33, 4.1], [7.24, 7.12, 6.94], [8.29, 3.48, 7.41], [0.39, 2.13, 11.03]]}}, "density": {"method": "The volume that VASP's r²SCAN+rVV10 gave after the learned potential's quench.", "known_error": "It was about 4% under the measured density in 32 chalcogenide glasses and films.", "g_per_cm3": 4.72}, "thermal_conductivity": {"method": "Calculated by the harmonic theory of Allen and Feldman, in r²SCAN+rVV10 without spin, by our plane-wave PAW DFT code. That relaxed the cell's atoms again at its volume, to 0.003 eV/Å, and found its force constants by perturbation theory, at 300 eV and Γ. They were interpolated to 4×4×4 wavevectors, with the long-ranged forces of the Born charges. A mode's diffusivity sums its couplings to the others by the heat flux, and we gave that sum's delta function a Gaussian's standard deviation of 0.32 meV, which is four spacings of the lower half of the modes. The modes have Bose–Einstein statistics, and the structure is frozen at every temperature. Anharmonicity, the long free paths of sound waves, any electrons' heat and a film's interfaces are left out.", "known_error": "It usually reads low, and it failed its check on changes. For about 35 chalcogenide glasses and films at room temperature, it gave a median of about 0.75 of the measured value, and 0.6 to 1.15 for eight in ten. Most bulk selenides read about 0.7, as did Ge₂Sb₂Te₅, the best-measured film, while one laboratory's films and two Te-rich glasses mostly read high. It followed the changes among bulk Ge–Ga–Se glasses, but among like tellurides it did worse than assuming none. Other temperatures are unchecked, and many such glasses soften or crystallise below 600 K.", "at_300_k_w_per_m_k": 0.129, "along_x_y_and_z_at_300_k_w_per_m_k": [0.143, 0.111, 0.134], "by_temperature_w_per_m_k": {"100 K": 0.12, "150 K": 0.125, "200 K": 0.127, "250 K": 0.129, "300 K": 0.129, "400 K": 0.13, "500 K": 0.13, "600 K": 0.13}}, "dielectric_response": {"method": "Perturbation theory in r²SCAN+rVV10 by our DFT code, on one shifted k-point, with the ions' part from the harmonic modes at Γ. One soft mode can dominate that part in a cell.", "known_error": "These weren't checked against measurements, and defect levels in a quenched cell's gap can inflate them. In 99 chalcogenide cells the electronic constant was a median 6% above that of a method in VASP, and the static one 9%. In this cell, the program warned that the k-points may be too few for this response.", "electronic_dielectric_constant": 9.17, "static_dielectric_constant": 15.0, "mean_born_charges_e": {"Ge": 2.52, "Se": -1.21, "Te": 0.37}}, "run_times": ["r²SCAN+rVV10 relaxation, perturbation theory with a field and Allen–Feldman sums in our DFT code (100 atoms): 3,261 s on 16 vCPUs (AMD EPYC)."]}